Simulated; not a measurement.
{"formula": "AlV3O9", "space_group": "C2/c", "property": "infrared spectrum", "method": {"name": "r²SCAN, from the harmonic vibrations at Γ and the Born charges", "program": "dft", "known_error": "In our tests of r²SCAN on 200 measured infrared and Raman lines of 41 crystals, half of the frequencies were within 1.6% and nine in ten within 7%, soft ones worst, but no intensity was compared with a measurement."}, "notes": ["By symmetry, the optical modes are 16Ag + 17Bg, seen in Raman spectra alone; and 21Au + 21Bu, seen in infrared spectra alone.", "Only a few kinds of bond are examined in naming a mode's motion, so it may also stretch others.", "The lines are at their harmonic, transverse frequencies. Stability away from Γ wasn't calculated. Intensities are areas, averaged over directions and for a mole of the formula as it's written. A relative one has the largest as 100, and is null where symmetry forbids the line. Brackets give the direction of the field that is absorbed. Only the main shares of the kinetic energy are given.", "The remaining notes are on the crystal's structure and ground state.", "In our tests on thirteen oxides of pentavalent V, the gap in r²SCAN was from 13% narrower than the measured one to 30% wider, and more often wider."], "caution": "Some of these results are doubtful; see the notes after them.", "values": {"infrared_active_lines": 42, "strongest_line_cm-1": 868, "its_intensity_km_per_mol": 2796, "total_intensity_km_per_mol": 17330, "highest_polar_longitudinal_frequency_cm-1": 1067, "lines": [{"frequency_cm-1": 44, "symmetry": "Bu (⊥ b)", "relative_intensity": 0, "raman_active": false, "kinetic_energy": "O 85%"}, {"frequency_cm-1": 82, "symmetry": "Bg", "relative_intensity": null, "raman_active": true, "kinetic_energy": "O 59%, V 41%"}, {"frequency_cm-1": 93, "symmetry": "Au (∥ b)", "relative_intensity": 0, "raman_active": false, "kinetic_energy": "O 77%, V 19%"}, {"frequency_cm-1": 101, "symmetry": "Au (∥ b)", "relative_intensity": 0, "raman_active": false, "kinetic_energy": "O 93%"}, {"frequency_cm-1": 104, "symmetry": "Bu (⊥ b)", "relative_intensity": 0, "raman_active": false, "kinetic_energy": "O 77%, V 21%"}, {"frequency_cm-1": 124, "symmetry": "Bg", "relative_intensity": null, "raman_active": true, "kinetic_energy": "O 95%"}, {"frequency_cm-1": 124, "symmetry": "Au (∥ b)", "relative_intensity": 0, "raman_active": false, "kinetic_energy": "V 54%, O 43%"}, {"frequency_cm-1": 132, "symmetry": "Ag", "relative_intensity": null, "raman_active": true, "kinetic_energy": "O 69%, V 31%"}, {"frequency_cm-1": 142, "symmetry": "Bu (⊥ b)", "relative_intensity": 0, "raman_active": false, "kinetic_energy": "O 57%, V 41%"}, {"frequency_cm-1": 166, "symmetry": "Ag", "relative_intensity": null, "raman_active": true, "kinetic_energy": "O 71%, V 29%"}, {"frequency_cm-1": 169, "symmetry": "Bg", "relative_intensity": null, "raman_active": true, "kinetic_energy": "O 73%, V 27%"}, {"frequency_cm-1": 170, "symmetry": "Bu (⊥ b)", "relative_intensity": 0, "raman_active": false, "kinetic_energy": "O 76%, V 16%"}, {"frequency_cm-1": 172, "symmetry": "Bg", "relative_intensity": null, "raman_active": true, "kinetic_energy": "O 64%, V 36%"}, {"frequency_cm-1": 186, "symmetry": "Bu (⊥ b)", "relative_intensity": 0, "raman_active": false, "kinetic_energy": "O 91%"}, {"frequency_cm-1": 190, "symmetry": "Ag", "relative_intensity": null, "raman_active": true, "kinetic_energy": "O 72%, V 28%"}, {"frequency_cm-1": 198, "symmetry": "Bg", "relative_intensity": null, "raman_active": true, "kinetic_energy": "O 63%, V 37%"}, {"frequency_cm-1": 211, "symmetry": "Au (∥ b)", "relative_intensity": 0, "raman_active": false, "kinetic_energy": "O 53%, V 33%"}, {"frequency_cm-1": 212, "symmetry": "Bu (⊥ b)", "relative_intensity": 1, "raman_active": false, "kinetic_energy": "O 52%, V 31%, Al 17%"}, {"frequency_cm-1": 231, "symmetry": "Ag", "relative_intensity": null, "raman_active": true, "kinetic_energy": "O 70%, V 30%"}, {"frequency_cm-1": 232, "symmetry": "Au (∥ b)", "relative_intensity": 0, "raman_active": false, "kinetic_energy": "O 70%, V 22%"}, {"frequency_cm-1": 251, "symmetry": "Au (∥ b)", "relative_intensity": 0, "raman_active": false, "kinetic_energy": "O 77%, Al 18%"}, {"frequency_cm-1": 263, "symmetry": "Ag", "relative_intensity": null, "raman_active": true, "kinetic_energy": "O 78%, V 22%"}, {"frequency_cm-1": 264, "symmetry": "Bu (⊥ b)", "relative_intensity": 0, "raman_active": false, "kinetic_energy": "O 82%, Al 16%"}, {"frequency_cm-1": 267, "symmetry": "Bg", "relative_intensity": null, "raman_active": true, "kinetic_energy": "O 84%, V 16%"}, {"frequency_cm-1": 274, "symmetry": "Au (∥ b)", "relative_intensity": 0, "raman_active": false, "kinetic_energy": "O 89%"}, {"frequency_cm-1": 278, "symmetry": "Bu (⊥ b)", "relative_intensity": 0, "raman_active": false, "kinetic_energy": "O 64%, V 28%"}, {"frequency_cm-1": 284, "symmetry": "Ag", "relative_intensity": null, "raman_active": true, "kinetic_energy": "O 81%, V 19%"}, {"frequency_cm-1": 284, "symmetry": "Bg", "relative_intensity": null, "raman_active": true, "kinetic_energy": "O 67%, V 33%"}, {"frequency_cm-1": 292, "symmetry": "Au (∥ b)", "relative_intensity": 6, "raman_active": false, "kinetic_energy": "O 68%, Al 28%"}, {"frequency_cm-1": 303, "symmetry": "Au (∥ b)", "relative_intensity": 3, "raman_active": false, "kinetic_energy": "O 71%, Al 23%"}, {"frequency_cm-1": 309, "symmetry": "Bg", "relative_intensity": null, "raman_active": true, "kinetic_energy": "O 84%, V 16%"}, {"frequency_cm-1": 315, "symmetry": "Ag", "relative_intensity": null, "raman_active": true, "kinetic_energy": "O 96%"}, {"frequency_cm-1": 316, "symmetry": "Bu (⊥ b)", "relative_intensity": 8, "raman_active": false, "kinetic_energy": "O 70%, Al 27%"}, {"frequency_cm-1": 328, "symmetry": "Bu (⊥ b)", "relative_intensity": 5, "raman_active": false, "kinetic_energy": "O 84%"}, {"frequency_cm-1": 329, "symmetry": "Au (∥ b)", "relative_intensity": 0, "raman_active": false, "kinetic_energy": "O 86%"}, {"frequency_cm-1": 334, "symmetry": "Bg", "relative_intensity": null, "raman_active": true, "kinetic_energy": "O 82%, V 18%"}, {"frequency_cm-1": 345, "symmetry": "Bg", "relative_intensity": null, "raman_active": true, "kinetic_energy": "O 81%, V 19%"}, {"frequency_cm-1": 346, "symmetry": "Bu (⊥ b)", "relative_intensity": 23, "raman_active": false, "kinetic_energy": "O 59%, Al 27%"}, {"frequency_cm-1": 347, "symmetry": "Au (∥ b)", "relative_intensity": 20, "raman_active": false, "kinetic_energy": "O 74%, Al 15%"}, {"frequency_cm-1": 356, "symmetry": "Ag", "relative_intensity": null, "raman_active": true, "kinetic_energy": "O 98%"}, {"frequency_cm-1": 360, "symmetry": "Bu (⊥ b)", "relative_intensity": 17, "raman_active": false, "kinetic_energy": "O 58%, Al 21%, V 21%"}, {"frequency_cm-1": 372, "symmetry": "Au (∥ b)", "relative_intensity": 9, "raman_active": false, "kinetic_energy": "O 78%"}, {"frequency_cm-1": 378, "symmetry": "Ag", "relative_intensity": null, "raman_active": true, "kinetic_energy": "O 93%"}, {"frequency_cm-1": 386, "symmetry": "Ag", "relative_intensity": null, "raman_active": true, "kinetic_energy": "O 84%, V 16%"}, {"frequency_cm-1": 397, "symmetry": "Bu (⊥ b)", "relative_intensity": 10, "raman_active": false, "kinetic_energy": "O 49%, Al 42%"}, {"frequency_cm-1": 398, "symmetry": "Au (∥ b)", "relative_intensity": 3, "raman_active": false, "kinetic_energy": "O 45%, Al 43%"}, {"frequency_cm-1": 425, "symmetry": "Bg", "relative_intensity": null, "raman_active": true, "kinetic_energy": "O 80%, V 20%"}, {"frequency_cm-1": 440, "symmetry": "Au (∥ b)", "relative_intensity": 7, "raman_active": false, "kinetic_energy": "O 47%, Al 36%, V 17%"}, {"frequency_cm-1": 468, "symmetry": "Bu (⊥ b)", "relative_intensity": 22, "raman_active": false, "kinetic_energy": "O 45%, Al 41%"}, {"frequency_cm-1": 472, "symmetry": "Bu (⊥ b)", "relative_intensity": 17, "raman_active": false, "kinetic_energy": "Al 50%, O 42%"}, {"frequency_cm-1": 476, "symmetry": "Au (∥ b)", "relative_intensity": 0, "raman_active": false, "kinetic_energy": "O 47%, Al 46%"}, {"frequency_cm-1": 485, "symmetry": "Bg", "relative_intensity": null, "raman_active": true, "kinetic_energy": "V 63%, O 37%"}, {"frequency_cm-1": 486, "symmetry": "Ag", "relative_intensity": null, "raman_active": true, "kinetic_energy": "V 56%, O 44%"}, {"frequency_cm-1": 520, "symmetry": "Ag", "relative_intensity": null, "raman_active": true, "kinetic_energy": "V 74%, O 26%"}, {"frequency_cm-1": 522, "symmetry": "Au (∥ b)", "relative_intensity": 25, "raman_active": false, "kinetic_energy": "V 39%, O 38%, Al 23%"}, {"frequency_cm-1": 553, "symmetry": "Bu (⊥ b)", "relative_intensity": 7, "raman_active": false, "kinetic_energy": "V 62%, O 35%"}, {"frequency_cm-1": 570, "symmetry": "Bg", "relative_intensity": null, "raman_active": true, "kinetic_energy": "V 72%, O 28%"}, {"frequency_cm-1": 680, "symmetry": "Bu (⊥ b)", "relative_intensity": 91, "raman_active": false, "kinetic_energy": "O 82%, V 18%", "motion": "stretches V–O"}, {"frequency_cm-1": 760, "symmetry": "Bg", "relative_intensity": null, "raman_active": true, "kinetic_energy": "O 76%, V 24%", "motion": "stretches V–O"}, {"frequency_cm-1": 810, "symmetry": "Au (∥ b)", "relative_intensity": 98, "raman_active": false, "kinetic_energy": "O 74%, V 23%", "motion": "stretches V–O"}, {"frequency_cm-1": 817, "symmetry": "Ag", "relative_intensity": null, "raman_active": true, "kinetic_energy": "O 71%, V 29%", "motion": "stretches V–O"}, {"frequency_cm-1": 868, "symmetry": "Bu (⊥ b)", "relative_intensity": 100, "raman_active": false, "kinetic_energy": "O 73%, V 26%", "motion": "stretches V–O"}, {"frequency_cm-1": 880, "symmetry": "Bg", "relative_intensity": null, "raman_active": true, "kinetic_energy": "O 67%, V 33%", "motion": "stretches V–O"}, {"frequency_cm-1": 880, "symmetry": "Ag", "relative_intensity": null, "raman_active": true, "kinetic_energy": "O 65%, V 35%", "motion": "stretches V–O"}, {"frequency_cm-1": 881, "symmetry": "Au (∥ b)", "relative_intensity": 30, "raman_active": false, "kinetic_energy": "O 74%, V 25%", "motion": "stretches V–O"}, {"frequency_cm-1": 924, "symmetry": "Bu (⊥ b)", "relative_intensity": 64, "raman_active": false, "kinetic_energy": "O 69%, V 30%", "motion": "stretches V–O"}, {"frequency_cm-1": 934, "symmetry": "Au (∥ b)", "relative_intensity": 18, "raman_active": false, "kinetic_energy": "O 68%, V 31%", "motion": "stretches V–O"}, {"frequency_cm-1": 944, "symmetry": "Bu (⊥ b)", "relative_intensity": 23, "raman_active": false, "kinetic_energy": "O 70%, V 30%", "motion": "stretches V–O"}, {"frequency_cm-1": 977, "symmetry": "Bg", "relative_intensity": null, "raman_active": true, "kinetic_energy": "O 86%", "motion": "stretches V–O"}, {"frequency_cm-1": 985, "symmetry": "Ag", "relative_intensity": null, "raman_active": true, "kinetic_energy": "O 96%", "motion": "stretches V–O"}, {"frequency_cm-1": 999, "symmetry": "Au (∥ b)", "relative_intensity": 0, "raman_active": false, "kinetic_energy": "O 93%", "motion": "stretches V–O"}, {"frequency_cm-1": 1006, "symmetry": "Bu (⊥ b)", "relative_intensity": 8, "raman_active": false, "kinetic_energy": "O 94%", "motion": "stretches V–O"}, {"frequency_cm-1": 1017, "symmetry": "Au (∥ b)", "relative_intensity": 0, "raman_active": false, "kinetic_energy": "O 91%", "motion": "stretches V–O"}, {"frequency_cm-1": 1018, "symmetry": "Ag", "relative_intensity": null, "raman_active": true, "kinetic_energy": "O 85%", "motion": "stretches V–O"}, {"frequency_cm-1": 1052, "symmetry": "Bg", "relative_intensity": null, "raman_active": true, "kinetic_energy": "O 75%, V 25%", "motion": "stretches V–O"}]}, "structure": {"cell": {"a": 13.834, "b": 6.854, "c": 9.838, "beta": 125.85}, "sites": [["Al", "4c", 0.25, 0.25, 0], ["V", "4e", 0, 0.4858, 0.25], ["V", "8f", 0.1248, 0.1031, 0.1823], ["O", "4a", 0, 0, 0], ["O", "8f", 0.0734, 0.3337, 0.1939], ["O", "8f", 0.1033, 0.3762, 0.9076], ["O", "8f", 0.1693, 0.0355, 0.8476], ["O", "8f", 0.2333, 0.1294, 0.1586]], "relaxed_in": "r²SCAN", "starting_structure": "a calculated one from the Alexandria database"}, "ground_state": {"method": "r²SCAN", "program": "dft", "energy_above_hull_meV_per_atom": 5, "magnetic_order": "none"}, "notes_on_the_results": {"notes": ["The second strongest line, at 810 cm⁻¹, is 98% as strong as the strongest, so a small error could make them change places.", "The Born charges, as means over directions and each element's atoms, are 4.62 for Al, 4.36 for V and −1.97 for O. A line's dipole needn't follow from the mean Born charges, since their principal values run from −5.87 to −0.46 for O."]}, "run_times": {"this_property": ["r²SCAN DFPT Γ-point phonons, permittivity and Born charges with their ground state (26 atoms, 45 k-points, further k-points of its own for the field's response): 61 s on 16 vCPUs (AMD EPYC)."]}}